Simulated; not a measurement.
{"material": "amorphous SiO₂/largely crystalline HfO₂ with an oxide layer of 50% Dy and 50% Gd, at 3.6×10¹⁴ cations/cm²", "family": "thinner and thicker dipole layers between amorphous silica and largely crystalline hafnia", "design": {"dopant": "Dy", "codopant": "Gd", "share": 50, "cations": 4}, "added_cations_1e14_per_cm2": {"Dy": 1.81, "Gd": 1.81}, "method": "Learned potentials made this structure. NEP89 quenched the two films, and PET-MAD relaxed them, and then, with every mass set to 25 u, melted the middle of the stack at 5000 K, held it at 3200 K for 4.5 ps, cooled it to 1400 K in 9 ps and then to 100 K, and relaxed it. r²SCAN in VASP at 420 eV (PAW, Γ point, dipole correction) then relaxed it for up to 12 steps, towards 0.12 eV/Å. Atoms tagged 0 stayed where the potentials put them, and those tagged 2 moved as one body. A threshold shift is the vacuum step of a blank, which is the same stack with a layer of HfO₂, less this stack's. The learned potential is poor for open 4f shells, so it melted Y in place of Dy, and only the DFT relaxation tells the two apart. There Dy is trivalent, with its 4f electrons held in the core, so their levels are left out of the gap. The learned potential is poor for open 4f shells, so it melted Y in place of Gd, and only the DFT relaxation tells the two apart. There Gd is trivalent, with its 4f electrons held in the core, so their levels are left out of the gap. Our DFT code has no PAW file of Eu, Gd or Yb with 4f in the core, so VASP calculated these cells. The undoped ones are our DFT code's. The blank's layer has as many cations as this one. What HSE06 adds to the blank is taken from a blank with eight. No cell was tested for whether bonds still join the silica to the hafnia.", "check_against_measurements": "At this dose the method failed its check. With La, Al and Y, mean shifts from the blank were 0.165 V off, where predicting no shift gives 0.166, though the three came out in the measured order. From the stack with no layer, which wasn't the check's zero, they were 0.05 V off. The measured values were interpolated or scaled from other doses, and the other elements and quantities are unchecked at this one. Measured with Dy alone, in other stacks: about −0.25 V from a 1 nm cap, of which an unknown share reached the interface (Van Elshocht et al., Journal of Vacuum Science and Technology B 27, 209, 2009). Measured with Gd alone, in other stacks: about −0.35 V from a cap of unknown dose, though +0.11 V without the gate's silicon overlayer (Caraveo-Frescas et al., Applied Physics Letters, 2012).", "limits": "There is no silicon channel, gate metal or fixed charge, and the layer was put at the interface by hand. The potentials have no explicit long-range electrostatics. PET-MAD's energies favour large dipoles more than r²SCAN's do, so it probably exaggerates differences between layers. The slab's free faces can set its gap. The melt's height is fixed by an assumed volume for each oxide, which the added thickness mostly repeats.", "note": "This is one small glass. Its step scatters from glass to glass by 0.6 to 1.2 V, depending on the layer, so only the mean of many is a prediction. A state's shares are of its weight inside VASP's PAW spheres, and another division would give other shares.", "caution": "Some of these results are doubtful; see the notes after them.", "zero_of_the_shifts": "The blank only adds HfO₂ to HfO₂, which should shift nothing, yet its vacuum step lies 0.21 ± 0.05 V from that of the stack with no layer, for an unknown cause. So the zero of these shifts is unsure by about that much, and those from the blank were mostly more negative than the measured ones.", "threshold_shift_of_all_cells_V": {"mean": -0.305, "standard_error": 0.072, "cells": 127, "mean_from_the_stack_with_no_layer": -0.09}, "r2SCAN": {"vacuum_step_hafnia_less_silica_eV": -2.234, "slab_gap_eV": 3.615, "highest_filled_state_shares": {"Si": 0.01, "O": 0.92, "Hf": 0.04, "Gd": 0.03, "Dy": 0.0}, "lowest_empty_state_shares": {"Si": 0.0, "O": 0.14, "Hf": 0.84, "Gd": 0.0, "Dy": 0.02}, "threshold_shift_V": 0.427, "largest_force_left_eV_per_angstrom": 0.094, "dopants": {"Dy": {"effective_coordination_number": 4.63, "oxygen_bond_angstrom": 2.235, "share_of_its_oxygens_on_Si": 0.2, "share_of_its_oxygens_on_Hf": 0.8}, "Gd": {"effective_coordination_number": 4.9, "oxygen_bond_angstrom": 2.273, "share_of_its_oxygens_on_Si": 0.44, "share_of_its_oxygens_on_Hf": 0.67}}, "Si_O_Si_bridges": 43, "oxygens_on_one_Si": 10, "O_O_bonds": 0}, "structure_from_the_learned_potentials": {"cell_angstrom": [10.5, 10.5, 28.0], "elements": "Si O O Si O O Si O O O O O O O O O O O Si Si O Si O O O O Si Si O O Si O O Si Si O Si O Si Si O O O O Si Si O O O O O O O Si Si O O O Si Si Si O O Si O O O Si O O O Si O Hf Hf O Hf O O O Hf O O Hf O O O O O O Hf Hf Hf O O O O Hf O Hf Hf O O Hf Hf O O Hf O Hf Hf O Hf O Hf O Hf O O O O O Hf O O Hf O O O Hf O O O O O O O O O O O Hf O Hf O O Gd O O O Gd O Dy Dy", "tags": "1101100101110010011011110110010001000101000001111001001000110110100010101112221221122122211212112222111212211222211211112211221211212112212211121111111111", "positions_angstrom": [[4.39, 10.27, 11.551], [3.296, 6.588, 9.9], [6.627, 9.704, 5.436], [10.185, 1.125, 11.045], [9.697, 5.046, 9.303], [6.718, 4.893, 7.63], [4.509, 2.993, 8.343], [5.896, 2.894, 9.146], [7.6, 8.615, 7.728], [0.453, 1.048, 12.486], [9.289, 5.879, 11.816], [6.882, 9.372, 10.15], [5.556, 5.339, 5.293], [1.045, 4.351, 5.954], [4.136, 9.963, 9.962], [8.348, 3.036, 8.293], [1.243, 9.675, 5.567], [7.454, 4.483, 10.338], [1.887, 6.457, 10.732], [0.204, 8.68, 6.344], [4.147, 8.89, 12.297], [7.345, 10.171, 11.495], [2.17, 2.416, 13.922], [1.112, 7.832, 10.252], [4.457, 6.346, 7.412], [8.605, 0.716, 11.253], [7.313, 5.835, 15.417], [7.862, 9.688, 6.513], [9.864, 2.401, 6.256], [1.383, 4.909, 10.424], [4.021, 10.445, 8.453], [7.293, 3.114, 5.845], [2.915, 6.08, 5.32], [0.344, 3.924, 9.61], [3.371, 5.82, 8.475], [4.822, 3.277, 6.764], [7.117, 3.914, 8.874], [0.519, 0.055, 10.099], [1.555, 5.878, 6.209], [8.604, 5.642, 10.396], [3.652, 4.265, 8.893], [3.831, 10.454, 5.332], [1.917, 5.953, 7.79], [3.85, 1.557, 8.542], [6.113, 4.17, 6.291], [2.006, 1.045, 13.102], [7.737, 6.832, 9.693], [8.439, 9.029, 15.255], [5.907, 0.371, 11.858], [1.891, 1.73, 6.185], [5.171, 9.845, 7.471], [3.225, 0.844, 12.042], [8.015, 0.734, 7.002], [0.844, 2.901, 6.69], [7.45, 8.51, 14.07], [9.223, 9.119, 5.835], [2.683, 10.059, 7.617], [0.941, 3.118, 8.303], [0.274, 9.028, 9.553], [7.835, 8.381, 9.311], [2.395, 0.167, 6.13], [1.898, 6.53, 12.355], [7.893, 9.078, 12.603], [8.362, 2.306, 6.822], [1.832, 10.236, 14.075], [4.749, 7.971, 5.414], [0.517, 7.113, 5.952], [4.431, 6.442, 5.798], [9.254, 8.785, 9.938], [0.293, 8.938, 7.95], [10.344, 2.673, 10.552], [5.069, 9.499, 5.872], [8.45, 7.366, 18.963], [4.076, 1.47, 17.583], [1.467, 9.536, 18.591], [3.755, 9.148, 20.888], [4.873, 7.4, 21.176], [6.238, 0.397, 22.649], [1.756, 3.432, 17.698], [3.754, 5.653, 20.888], [4.87, 0.399, 21.174], [10.118, 3.807, 14.714], [1.603, 5.373, 15.385], [7.536, 9.142, 22.277], [3.755, 2.151, 20.886], [0.346, 6.229, 17.848], [9.006, 5.646, 20.888], [6.282, 2.143, 20.69], [8.68, 0.393, 22.699], [8.249, 1.079, 15.07], [8.88, 5.534, 18.311], [2.288, 9.147, 22.281], [1.27, 7.225, 16.306], [3.431, 3.901, 22.7], [5.885, 6.106, 16.184], [3.814, 3.095, 16.179], [8.68, 3.891, 22.698], [4.87, 3.902, 21.174], [8.685, 7.395, 22.705], [7.533, 2.142, 22.275], [4.514, 7.419, 17.2], [7.475, 6.84, 14.142], [3.168, 7.704, 15.678], [2.285, 2.149, 22.276], [5.386, 4.168, 16.943], [0.989, 3.899, 22.65], [9.007, 9.142, 20.888], [7.02, 8.739, 18.805], [5.145, 0.582, 19.072], [10.124, 7.394, 21.18], [10.12, 3.894, 21.175], [1.036, 9.138, 20.697], [7.535, 5.643, 22.277], [2.277, 0.757, 18.182], [6.605, 10.4, 16.029], [3.437, 7.401, 22.707], [1.688, 3.372, 15.581], [3.982, 5.52, 17.65], [0.557, 9.134, 16.896], [5.232, 7.619, 19.093], [6.284, 9.141, 20.693], [6.243, 7.395, 22.65], [6.963, 2.063, 18.645], [7.122, 4.199, 15.22], [6.239, 3.897, 22.648], [2.285, 5.65, 22.28], [4.981, 3.207, 18.718], [1.032, 2.143, 20.692], [10.131, 3.998, 19.125], [0.297, 2.14, 18.297], [6.283, 5.644, 20.692], [6.243, 8.574, 17.0], [1.033, 5.643, 20.694], [6.075, 9.252, 14.452], [0.494, 7.741, 14.53], [3.431, 0.4, 22.699], [9.004, 2.142, 20.884], [8.643, 5.924, 16.346], [0.994, 7.394, 22.656], [0.989, 0.399, 22.65], [0.34, 1.785, 16.229], [8.677, 2.843, 15.709], [7.251, 4.284, 18.162], [10.121, 0.393, 21.175], [6.247, 2.07, 16.784], [2.521, 7.788, 18.188], [2.7, 8.245, 13.609], [8.846, 2.353, 17.687], [10.371, 0.289, 19.1], [4.623, 0.111, 16.327], [10.25, 10.209, 15.112], [7.515, 0.075, 18.083], [0.051, 5.76, 13.541], [2.092, 5.299, 18.744]]}, "structure_after_r2SCAN": {"cell_angstrom": [10.5, 10.5, 28.0], "elements": "Si O O Si O O Si O O O O O O O O O O O Si Si O Si O O O O Si Si O O Si O O Si Si O Si O Si Si O O O O Si Si O O O O O O O Si Si O O O Si Si Si O O Si O O O Si O O O Si O Hf Hf O Hf O O O Hf O O Hf O O O O O O Hf Hf Hf O O O O Hf O Hf Hf O O Hf Hf O O Hf O Hf Hf O Hf O Hf O Hf O O O O O Hf O O Hf O O O Hf O O O O O O O O O O O Hf O Hf O O Gd O O O Gd O Dy Dy", "tags": "1101100101110010011011110110010001000101000001111001001000110110100010101112221221122122211212112222111212211222211211112211221211212112212211121111111111", "positions_angstrom": [[4.4, 10.358, 11.518], [3.293, 6.607, 9.893], [6.627, 9.704, 5.436], [10.175, 1.189, 11.002], [9.676, 5.091, 9.268], [6.718, 4.893, 7.63], [4.509, 2.993, 8.343], [5.894, 2.899, 9.152], [7.6, 8.615, 7.728], [0.436, 1.084, 12.454], [9.278, 5.922, 11.785], [6.878, 9.45, 10.106], [5.556, 5.339, 5.293], [1.045, 4.351, 5.954], [4.123, 9.971, 9.957], [8.348, 3.036, 8.293], [1.243, 9.675, 5.567], [7.458, 4.493, 10.332], [1.877, 6.493, 10.709], [0.204, 8.68, 6.344], [4.222, 8.98, 12.279], [7.326, 10.29, 11.425], [2.125, 2.523, 13.852], [1.127, 7.896, 10.267], [4.457, 6.346, 7.412], [8.591, 0.815, 11.187], [7.262, 5.99, 15.339], [7.862, 9.688, 6.513], [9.864, 2.401, 6.256], [1.36, 4.958, 10.39], [4.021, 10.445, 8.453], [7.293, 3.114, 5.845], [2.915, 6.08, 5.32], [0.331, 3.967, 9.578], [3.371, 5.82, 8.475], [4.822, 3.277, 6.764], [7.117, 3.914, 8.874], [0.483, 0.103, 10.057], [1.555, 5.878, 6.209], [8.581, 5.674, 10.373], [3.652, 4.265, 8.893], [3.831, 10.454, 5.332], [1.917, 5.953, 7.79], [3.85, 1.557, 8.542], [6.113, 4.17, 6.291], [2.002, 1.13, 13.054], [7.68, 6.864, 9.718], [8.36, 9.177, 15.2], [5.899, 0.515, 11.775], [1.891, 1.73, 6.185], [5.171, 9.845, 7.471], [3.214, 0.92, 11.99], [8.015, 0.734, 7.002], [0.844, 2.901, 6.69], [7.382, 8.659, 14.005], [9.223, 9.119, 5.835], [2.683, 10.059, 7.617], [0.941, 3.118, 8.303], [0.258, 9.06, 9.544], [7.814, 8.405, 9.313], [2.395, 0.167, 6.13], [1.878, 6.554, 12.336], [7.87, 9.223, 12.555], [8.362, 2.306, 6.822], [1.86, 10.327, 14.031], [4.749, 7.971, 5.414], [0.517, 7.113, 5.952], [4.431, 6.442, 5.798], [9.245, 8.781, 9.938], [0.293, 8.938, 7.95], [10.342, 2.739, 10.546], [5.069, 9.499, 5.872], [8.348, 7.513, 18.847], [4.036, 1.639, 17.509], [1.439, 9.671, 18.477], [3.784, 9.3, 20.769], [4.901, 7.552, 21.058], [6.266, 0.549, 22.531], [1.746, 3.52, 17.612], [3.782, 5.805, 20.77], [4.899, 0.55, 21.056], [10.083, 3.941, 14.675], [1.544, 5.487, 15.413], [7.565, 9.294, 22.159], [3.784, 2.302, 20.768], [0.28, 6.419, 17.802], [9.034, 5.798, 20.77], [6.31, 2.294, 20.572], [8.709, 0.544, 22.581], [8.187, 1.239, 14.98], [8.844, 5.698, 18.223], [2.316, 9.299, 22.163], [1.211, 7.373, 16.23], [3.46, 4.052, 22.582], [5.833, 6.255, 16.103], [3.784, 3.242, 16.097], [8.709, 4.043, 22.58], [4.899, 4.053, 21.056], [8.714, 7.546, 22.587], [7.561, 2.294, 22.157], [4.458, 7.539, 17.13], [7.393, 6.994, 14.062], [3.118, 7.808, 15.628], [2.314, 2.301, 22.158], [5.353, 4.314, 16.844], [1.018, 4.051, 22.532], [9.036, 9.294, 20.769], [6.954, 8.902, 18.664], [5.14, 0.745, 18.972], [10.153, 7.546, 21.061], [10.149, 4.046, 21.057], [1.065, 9.289, 20.579], [7.564, 5.795, 22.159], [2.273, 0.866, 18.093], [6.538, 10.573, 15.93], [3.465, 7.553, 22.589], [1.657, 3.484, 15.515], [3.956, 5.648, 17.581], [0.531, 9.284, 16.794], [5.205, 7.769, 19.002], [6.312, 9.292, 20.575], [6.272, 7.546, 22.532], [6.936, 2.218, 18.526], [7.086, 4.356, 15.142], [6.268, 4.049, 22.53], [2.313, 5.801, 22.162], [4.981, 3.359, 18.621], [1.06, 2.294, 20.574], [10.126, 4.142, 19.01], [0.253, 2.269, 18.188], [6.312, 5.796, 20.574], [6.135, 8.743, 16.891], [1.062, 5.795, 20.576], [6.013, 9.424, 14.365], [0.436, 7.842, 14.462], [3.46, 0.552, 22.581], [9.033, 2.293, 20.766], [8.589, 6.101, 16.271], [1.022, 7.545, 22.537], [1.018, 0.551, 22.532], [0.315, 1.919, 16.145], [8.615, 2.99, 15.626], [7.253, 4.41, 18.038], [10.15, 0.545, 21.057], [6.218, 2.241, 16.679], [2.475, 7.922, 18.104], [2.724, 8.315, 13.536], [8.816, 2.476, 17.587], [10.364, 0.436, 18.999], [4.572, 0.31, 16.24], [10.208, 10.35, 14.983], [7.461, 0.228, 17.952], [0.024, 5.867, 13.496], [2.038, 5.417, 18.608]]}, "notes_on_the_results": {"known_limit": "Where our DFT code holds a lanthanide's 4f shell in the core, it uses pslibrary's PAW files with an added f projector. That projector was set by agreement with VASP, so a repeat in VASP isn't wholly independent. "}, "run_times": ["melt and quench of 2 cells with the learned potential PET-MAD, 64 runs (154 atoms): 1,922 to 4,210 s each on 4 vCPUs (AMD EPYC, Intel Xeon).", "r²SCAN relaxation in VASP, 128 runs (154 atoms): 624 to 10,352 s each on 16 vCPUs (AMD EPYC, Intel Xeon).", "HSE06 single point in VASP, 4 runs (154 atoms): 999 to 1,909 s each on 16 vCPUs (AMD EPYC, Intel Xeon)."]}